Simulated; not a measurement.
{"property": "core-level binding energies and their shifts (XPS)", "surface": "bare Cu(111)", "species": "ClF (chlorine monofluoride), after a reaction on the surface. It is split into F (bonded to the surface's Cu) and Cl (bonded to the surface's Cu). Within the adsorbate 1 Cl–F bond opened.", "structure_from": "r²SCAN+rVV10 in our DFT code relaxed it, after a search with a learned potential. That search was for the whole adsorbate and met this product on the way, so other products may lie lower, and the barrier to it wasn't calculated. In that functional it lies at -4.93 eV from the clean slab and the free adsorbate.", "series": ["Core levels of the products of the adsorption of fluorinating gases on bare Cu(111), changing the gas", "Core levels of the products of the adsorption of ClF on the metals, nitrides and oxides that meet in selective deposition, changing the surface"], "slab": "The slab was cut from the bulk crystal, with 4 atomic layers. The lowest 2 are held at the bulk's places. Here its cell has 64 Cu, F and Cl in all, on 0.88 nm², which makes 1.14 of the added species per nm².", "definition": "A binding energy is the energy that takes one electron out of that atom's core shell, with the other electrons relaxed and the nuclei held, as in the main line of an X-ray photoelectron spectrum (XPS). It counts from the Fermi level. For a shift from a gas, the clean face's work function is added. A shift is this line less the other, so that a positive one is a higher binding energy. Its initial-state part is the change in the depth of the shell's Kohn–Sham level without a hole, and its final-state part is the rest, which is negative where the hole is better screened. Satellites, multiplets and vibrations are left out.", "method": "Plane-wave PAW DFT in VASP 6.6.1, in r²SCAN, RPBE and PBEsol, all on that one structure, with a cutoff of 450 eV, real-space projectors, Gaussian smearing of 0.15 eV, a shifted 4×4 mesh, and the Coulomb kernel cut off across the vacuum. The PAW files are Cu, F and Cl_GW. Each energy is the difference of two self-consistent total energies, with and without the hole (ΔSCF). The hole is spherical and has no spin, and the rest of the core is frozen. The runs have no spin. The electron goes to the Fermi level. Our own classical correction, for a charge and its mirror image with the calculated dipole, takes out the repulsion of the hole's periodic images. Charges are Bader's, from critic2, and count the hole's own. They're only a rough guide to a shift, since a hole makes its atom's basin swell, and the border between two atoms of one element moves easily. So a species' gain of Bader electrons overstates what the hole draws from the slab, most of all where its atom is bonded to the surface. A bond here is a distance within about 0.4 Å of the sum of two covalent radii.", "scale": "The calculation gives only differences, so each functional is made to match one measured line of each element, which no shift depends on: Cl 2p3/2 at 207.39 eV in HCl gas (as given by Beach, 1985); F 1s at 694.31 eV in HF gas (as given by Beach, 1985); Cu 2p3/2 at 932.7 eV from the Fermi level in copper (as given by the X-Ray Data Booklet).", "known_errors": "Our lab check was on faces of metals, clean and with atoms or small molecules. r²SCAN missed 19 measured shifts of the substrate's own top atoms by 0.07 eV on average, or 20% of their mean size (RPBE by 0.06 eV and PBEsol by 0.06 eV), and by 0.1 at most, and had the right sign in 15 of the 15 of 0.2 eV or more. It missed 34 binding energies by 0.20 eV on average, or 0.05% (RPBE by 0.26 eV and PBEsol by 0.27 eV), and by 0.7 at most. In a change of those from one species or surface to another it missed by 0.29 eV, or 23% of the changes' mean size. That met our own marks. It had no case like this one, with such a species on this sort of substrate, so these values' errors may be larger. On the molecules by which we chose the PAW files, r²SCAN's shifts differed on average from those of all-electron PySCF, whose whole core relaxes, by 0.09 eV for Cl (3%; 7 molecules; 0.03 eV in the final-state part alone), 0.03 eV for F (3%; 8 molecules; 0.01 eV in the final-state part alone) and 0.09 eV for Cu (16%; 3 molecules; 0.10 eV in the final-state part alone). In tests on Al, Cu or Ru, a line moved by 0.02 eV on average and 0.07 at most with the holes twice as far apart, at the same coverage (6 holes, in PBEsol); by 0.01 eV on average and 0.02 at most with a finer k-mesh (6 holes, in PBEsol); by 0.04 eV on average and 0.14 at most with a cutoff of 600 eV and exact projectors (6 holes, in r²SCAN). At the top of a tall species the holes' distance moved one by 0.11 eV. No thicker slab of a metal was tested. No shift of a surface species from a free molecule was checked against measurements, and such a one also has the error of the face's vacuum level. The lines are for this coverage, and include the field of the species in the other cells. In three PBEsol tests outside metals, a quarter of the coverage moved a line by 0.14 to 0.37 eV, or 14 to 27% of the species' change to the vacuum level. A line also depends on its structure: bonds 0.02 Å shorter moved one molecule's Hf 4f by 0.22 eV.", "substrate": {"about": "Its own lines are of a hole in a supercell of 64 atoms of the bulk crystal, at the slab's calculated lattice. The scales' crystals have lattices of their own, so even a pure metal's line can differ a little from the one that sets its scale.", "binding_energy_eV": {"Cu 2p3/2": {"r²SCAN": 932.8, "RPBE": 932.81, "PBEsol": 932.81}}, "clean_face's_work_function_eV": {"r²SCAN": 4.85, "RPBE": 4.61, "PBEsol": 4.92}, "work_function_with_the_species_in_r²SCAN_eV": 5.13}, "lines": [{"line": "Cl 2p3/2", "atom": "Cl1", "which_is": "Cl, bonded to 3 Cu of the surface", "atoms_like_it_with_itself": 1, "bond_lengths_ang": {"surface Cu": [2.34, 2.36, 2.39]}, "height_over_the_clean_face's_outermost_heavy_atom_ang": 1.9, "binding_energy_eV": {"r²SCAN": 198.3, "RPBE": 198.37, "PBEsol": 198.37}, "shifts": [{"from": "free ClF's Cl bonded to F", "eV": {"r²SCAN": -6.21, "RPBE": -6.29, "PBEsol": -6.06}, "initial-state_part_in_r²SCAN_eV": -1.79, "final-state_part_in_r²SCAN_eV": -4.42}], "in_r²SCAN": {"bader_charge_without_and_with_the_hole_e": [-0.53, -0.02], "species'_gain_of_bader_electrons_with_the_hole": 0.51, "correction_for_the_hole's_images_already_included_eV": -0.02}}, {"line": "F 1s", "atom": "F2", "which_is": "F, bonded to 3 Cu of the surface", "atoms_like_it_with_itself": 1, "bond_lengths_ang": {"surface Cu": [2.04, 2.04, 2.09]}, "height_over_the_clean_face's_outermost_heavy_atom_ang": 1.4, "binding_energy_eV": {"r²SCAN": 683.09, "RPBE": 683.11, "PBEsol": 683.19}, "shifts": [{"from": "free ClF's F bonded to Cl", "eV": {"r²SCAN": -6.54, "RPBE": -6.64, "PBEsol": -6.4}, "initial-state_part_in_r²SCAN_eV": -2.44, "final-state_part_in_r²SCAN_eV": -4.1}], "in_r²SCAN": {"bader_charge_without_and_with_the_hole_e": [-0.71, -0.07], "species'_gain_of_bader_electrons_with_the_hole": 0.38, "correction_for_the_hole's_images_already_included_eV": -0.01}}, {"line": "Cu 2p3/2", "atom": "Cu3", "which_is": "surface Cu bonded to 9 Cu, and to F of the species", "atoms_like_it_with_itself": 3, "bond_lengths_ang": {"Cu": "2.46 to 2.62", "species F": [2.09]}, "height_over_the_clean_face's_outermost_heavy_atom_ang": 0.0, "binding_energy_eV": {"r²SCAN": 932.36, "RPBE": 932.36, "PBEsol": 932.36}, "shifts": [{"from": "the substrate's own line", "eV": {"r²SCAN": -0.44, "RPBE": -0.45, "PBEsol": -0.45}, "initial-state_part_in_r²SCAN_eV": -0.53, "final-state_part_in_r²SCAN_eV": 0.09}], "in_r²SCAN": {"bader_charge_without_and_with_the_hole_e": [0.18, 0.67], "range_of_the_like_atoms'_initial-state_shifts_from_this_one_eV": [-0.06, 0.02], "correction_for_the_hole's_images_already_included_eV": 0.0}}, {"line": "Cu 2p3/2", "atom": "Cu4", "which_is": "surface Cu bonded to 9 Cu, and to Cl of the species", "atoms_like_it_with_itself": 3, "bond_lengths_ang": {"Cu": "2.48 to 2.57", "species Cl": [2.39]}, "height_over_the_clean_face's_outermost_heavy_atom_ang": 0.0, "binding_energy_eV": {"r²SCAN": 932.58, "RPBE": 932.59, "PBEsol": 932.59}, "shifts": [{"from": "the substrate's own line", "eV": {"r²SCAN": -0.22, "RPBE": -0.22, "PBEsol": -0.22}, "initial-state_part_in_r²SCAN_eV": -0.32, "final-state_part_in_r²SCAN_eV": 0.1}], "in_r²SCAN": {"bader_charge_without_and_with_the_hole_e": [0.13, 0.63], "correction_for_the_hole's_images_already_included_eV": 0.0}}], "agreement_of_the_functionals": {"shifts_whose_sign_they_agree_on": 4, "shifts_whose_sign_they_disagree_on": 0, "their_mean_span": "0.12 eV, or 4% of the shifts' mean size"}, "clean_face's_top_atoms'_binding_energies_in_r²SCAN_eV": ["Cu bonded to 9 Cu, 0.0 Å deep: 932.48", "Cu bonded to 12 Cu, 2.0 Å deep: 932.77"], "structure": {"about": "In Å, with z along the outward normal. The atoms with lines are numbered, and the rest of the species and the slab's nearest atoms follow.", "cell_ang": [[10.07, 0.0, 0.0], [-5.035, 8.721, 0.0], [0.0, 0.0, 18.0]], "atoms": ["Cl1 0.00 0.00 0.00", "F2 -2.44 2.83 -0.45", "Cu3 -3.79 3.61 -1.84", "Cu4 1.32 -0.79 -1.82", "Cu -1.17 3.63 -1.83", "Cu -2.52 1.35 -1.85", "Cu 0.08 1.43 -1.85", "Cu -1.25 -0.82 -1.82", "Cu -5.01 5.74 -1.90", "Cu -4.98 4.30 -3.89", "Cu 2.56 -2.94 -1.90", "Cu -6.27 3.59 -1.88", "Cu 3.82 -0.78 -1.87", "Cu 2.54 -0.06 -3.88", "Cu 1.30 -2.22 -3.89", "Cu -2.47 4.29 -3.89", "Cu -3.73 2.13 -3.89", "Cu 0.04 -0.05 -3.88", "Cu 2.58 1.42 -1.89", "Cu -5.03 1.38 -1.90", "Cu -6.25 2.13 -3.92", "Cu 3.82 -2.24 -3.90", "Cu 1.29 2.12 -3.89", "Cu -6.26 6.50 -3.89"]}, "run_times": ["the ground state of a slab in VASP, in PBEsol and then RPBE and then r²SCAN (66 atoms): 1,486 s on 16 vCPUs (AMD EPYC).", "a core hole of a slab in VASP, in PBEsol and then RPBE and then r²SCAN, 4 runs (66 atoms): 1,045 to 1,420 s each on 16 vCPUs (AMD EPYC, Intel Xeon)."]}